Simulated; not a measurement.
{"subject": "Diffusion of one Au adatom at an A step (with a square microfacet) of Rh(111)", "series": ["Adatoms at an A step (with a square microfacet) of Rh(111), in which the adatom changes", "Au adatoms at an A step (with a square microfacet) of metals' close-packed faces, in which the substrate's metal changes"], "substrate": "The cell has Rh₈₀ and one adatom, in 10.69 × 11.02 Å at 90°, and is 24.1 Å high. It was cut from the fcc crystal (a = 3.780 Å in PBEsol), with close-packed rows along x, and its lowest 40 atoms are held. The slab is the vicinal (3 2 2) face, whose straight steps have no kinks and lie only four or five rows apart. The clean slab was relaxed in each semilocal method, also from one random shake, which found nothing lower by over 0.02 eV. No other reconstruction was tried, whatever the real face does.", "method": {"PBEsol": "Plane-wave PAW in the DFT code, with a cutoff of 420 eV (the middle of a smooth one), 3 × 3 k-points centred on Γ, Gaussian smearing of 0.15 eV extrapolated to zero, and a dipole correction. Sites and saddles were run without spin, unless a test of each found a lower magnetic state. Each site and saddle is converged to 0.03 eV/Å on DFT's own forces, and each saddle's DFT curvature along its path is negative or nearly zero, unless a doubt says otherwise. Forces had an SCF tolerance of 1e-6 eV an atom, which is looser than the default. Each energy had the default, and the program's search for lower electronic states. In a magnetic slab that search keeps the order of the slab's moments.", "r²SCAN+rVV10": "Converged in the same way at its own lattice constant (+0.2%), with a cutoff of 450 eV. Its points began at PBEsol's, and it had no search of its own for other sites or paths.", "RPBE": "Converged in the same way at its own lattice constant (+1.9%), with a cutoff of 420 eV. Its points began at PBEsol's, and it had no search of its own for other sites or paths.", "search": "The learned potential PET-MAD-S v1.6.0, corrected to this case's 28 PBEsol points, proposed the structures. From 18 unlike places it found 6 sites and traced 5 paths between sites, and 3 exchanges with one surface atom, of which DFT followed the lowest if it came within about 0.6 eV of the hops. Every energy here is DFT's, but which sites a saddle joins, and the stability of each point in other directions, rest on that corrected potential.", "left_out": "The energies have no zero-point or thermal part, and no spin–orbit coupling. The cell is neutral, and the surface has no defects but those named."}, "known_errors": ["Against 5 measured barriers along steps, r²SCAN+rVV10's median error is 35% (0.27 eV), and against 10 measured Ehrlich–Schwoebel barriers it is 0.15 eV (120% of their mean size), with 0.68 eV the worst. PBEsol's are 39% and 136%, and RPBE's 30% and 98%. Always guessing the median measured value would err by 18% and 0.05 eV (44%), so both miss our marks. It was noticed afterwards that one measured descent probably counts from a trap at the step's brink. Counted so, r²SCAN+rVV10's median error falls to 0.10 eV (85%), which still misses. Real steps have kinks, at which descent can be easier. On flat faces, mostly of metals, r²SCAN+rVV10's barriers have a median error of 26% against 87 measurements, which misses our mark of 20%.", "Against 26 measured adsorption energies of metal atoms, nearly all on metals, r²SCAN+rVV10's median error is 26% (0.53 eV; always guessing the measured median gives 15%), and it binds too strongly in 21. That misses our mark of 10%.", "A harder search from other starts, begun on another potential, was made for 7 random cases of this sort (1 slower one had not ended, and may do worse). It changed none of 27 barriers by over 0.03 eV, and 1 more had a value in only one of the searches. Rearranged structures are only met by chance, and it met one over 0.1 eV below the usual search's lowest in none of those cases.", "In 4 random cases at steps, one more layer with a finer k-mesh and more vacuum changed barriers by a mean of 0.02 eV (4% of their mean size) and at most 0.05 eV, and adsorption energies by a mean of 0.01 eV (1% or less of their mean size) and at most 0.01 eV. It changed one case's Ehrlich–Schwoebel barriers by more, from +0.09 to -0.06 eV by a hop, and from -0.07 to -0.16 by exchange. Wider terraces weren't tried. "], "meanings": "An adsorption energy is from the clean slab and the free atom, and is negative where the atom binds. The terrace's hop runs along the step, between the first and second rows behind the edge's own. A barrier for descending counts from the lowest site at the brink, or from the terrace's if the brink has none. An Ehrlich–Schwoebel barrier is the descent's saddle less that of the terrace's hop. In an exchange the adatom takes the place of an atom of the edge, and pushes it out to the step's foot. Exchange on the terrace and along the foot isn't covered, though on some (100) faces it is the terrace's easier move.", "doubts": ["Some of these results are doubtful; see the notes after them."], "energies_eV": {"barrier for hopping on the terrace": {"PBEsol": 0.136, "r²SCAN+rVV10": 0.135, "RPBE": 0.106}, "barrier for hopping along the step's foot": {"PBEsol": 0.443, "r²SCAN+rVV10": 0.403, "RPBE": 0.333}, "barrier for descending by a hop": {"PBEsol": 0.299, "r²SCAN+rVV10": 0.299, "RPBE": 0.166}, "Ehrlich–Schwoebel barrier, by a hop": {"PBEsol": 0.145, "r²SCAN+rVV10": 0.174, "RPBE": 0.042}, "barrier for descending by exchange": {"PBEsol": 0.868, "r²SCAN+rVV10": 0.776, "RPBE": 0.824}, "Ehrlich–Schwoebel barrier, by exchange": {"PBEsol": 0.713, "r²SCAN+rVV10": 0.651, "RPBE": 0.7}, "energy at the step's foot, from the terrace": {"PBEsol": -0.81, "r²SCAN+rVV10": -0.798, "RPBE": -0.537}, "adsorption energy at the step's foot": {"PBEsol": -4.164, "r²SCAN+rVV10": -4.244, "RPBE": -2.968}}, "agreement_between_methods": ["The barrier for hopping along the step's foot spans 0.110 eV among these 3 methods, or 28% of their mean size.", "The adsorption energy at the step's foot spans 1.276 eV among these 3 methods, or 34% of their mean size.", "Of descent by a hop and descent by exchange, descent by a hop is lower in PBEsol, r²SCAN+rVV10 and RPBE.", "They agree on the sign of each energy that more than one of them gives."], "rates_per_second": {"about": "At 25, 100, 250 and 400 °C, for crossing one copy of that saddle from the site that its barrier counts from, by transition-state theory with no tunnelling or recrossing. Every method takes PBEsol's prefactors, which treat the adatom alone, on a held slab, as a quantum harmonic oscillator. The prefactors haven't been checked against measurements, and an error of 0.1 eV in a barrier changes a rate 49-fold at 25 °C and 5.6-fold at 400 °C.", "hopping on the terrace": {"prefactor": "1.2e12, 1.2e12, 1.2e12, 1.2e12 (from vibrations of 1.5, 1.5 and 3.7 THz at the site, and 1.9 and 3.7 THz across the saddle)", "note": "The barrier is under 3 kT from 250 °C in r²SCAN+rVV10 and RPBE, and from 400 °C in PBEsol. The motion is then no longer by separate hops, and the rate is only a scale.", "PBEsol": "5.9e9, 1.7e10, 5.7e10, 1.1e11", "r²SCAN+rVV10": "6.1e9, 1.7e10, 5.8e10, 1.1e11", "RPBE": "1.9e10, 4.3e10, 1.1e11, 1.9e11", "fastest_over_slowest": "3.2, 2.5, 1.9, 1.7"}, "hopping along the step's foot": {"prefactor": "2.6e12, 2.6e12, 2.6e12, 2.6e12 (from vibrations of 2.0, 2.6 and 3.3 THz at the site, and 1.9 and 3.6 THz across the saddle)", "PBEsol": "8.3e4, 2.7e6, 1.4e8, 1.2e9", "r²SCAN+rVV10": "4.0e5, 9.2e6, 3.4e8, 2.5e9", "RPBE": "6.0e6, 8.1e7, 1.6e9, 8.2e9", "fastest_over_slowest": "72, 31, 11, 6.7"}, "descending by a hop": {"prefactor": "1.2e12, 1.2e12, 1.2e12, 1.2e12 (from vibrations of 1.5, 1.5 and 3.7 THz at the site, and 1.9 and 3.6 THz across the saddle)", "note": "The barrier is under 3 kT from 400 °C in RPBE. The motion is then no longer by separate hops, and the rate is only a scale.", "PBEsol": "1.0e7, 1.1e8, 1.5e9, 6.7e9", "r²SCAN+rVV10": "1.0e7, 1.1e8, 1.5e9, 6.7e9", "RPBE": "1.8e9, 6.6e9, 2.9e10, 6.6e10", "fastest_over_slowest": "1.8e2, 63, 19, 9.9"}, "descending by exchange": {"prefactor": "1.2e12, 1.2e12, 1.2e12, 1.2e12 (assumed to be that for hopping on the terrace, so these rates may be tenfold off or more)", "PBEsol": "2.5e-3, 2.2e0, 5.1e3, 3.7e5", "r²SCAN+rVV10": "8.9e-2, 3.9e1, 3.9e4, 1.8e6", "RPBE": "1.4e-2, 8.7e0, 1.3e4, 7.9e5", "fastest_over_slowest": "36, 17, 7.7, 4.9"}}, "sites_and_saddles_in_PBEsol": {"terrace site": {"nearest_neighbours_A": "2 Rh at 2.64, 1 Rh at 2.65", "distance_beyond_the_edge's_row_A": -3.76, "height_over_the_edge's_row_A": 2.19, "most_displaced_atom_of_the_slab": "Rh, by 0.04 Å", "adatom's_Bader_charge_e": -0.16, "adatom's_Hirshfeld_moment_muB": 0.0, "change_in_the_work_function_eV": -0.18, "atoms_around_the_adatom_A": "Au 0.00 0.00 0.00; Rh 1.37 0.36 -2.23; Rh -1.37 0.36 -2.23; Rh 0.00 -1.95 -1.79; Rh 2.68 -1.91 -1.80; Rh -2.68 -1.91 -1.80; Rh 0.00 2.64 -2.70"}, "saddle on the terrace": {"energy_over_the_terrace_site_eV": 0.136, "nearest_neighbours_A": "2 Rh at 2.58, 1 Rh at 3.08", "distance_beyond_the_edge's_row_A": -3.33, "height_over_the_edge's_row_A": 2.21, "most_displaced_atom_of_the_slab": "Rh, by 0.06 Å", "adatom's_Bader_charge_e": -0.16, "adatom's_Hirshfeld_moment_muB": 0.0, "change_in_the_work_function_eV": -0.17, "adatom's_rough_share_of_the_motion_along_the_path": 0.98, "atoms_around_the_adatom_A": "Au 0.00 0.00 0.00; Rh 0.65 0.79 -2.37; Rh -0.75 -1.55 -1.92; Rh 1.95 -1.48 -1.88; Rh -2.05 0.75 -2.32; Rh 0.62 -3.73 -1.51; Rh 3.30 0.76 -2.35; Rh -3.41 -1.50 -1.91"}, "site at the brink": {"energy_over_the_terrace_site_eV": -0.019, "nearest_neighbours_A": "3 Rh at 2.65", "distance_beyond_the_edge's_row_A": -1.44, "height_over_the_edge's_row_A": 2.17, "most_displaced_atom_of_the_slab": "Rh, by 0.06 Å", "adatom's_Bader_charge_e": -0.18, "adatom's_Hirshfeld_moment_muB": 0.0, "change_in_the_work_function_eV": -0.14, "atoms_around_the_adatom_A": "Au 0.00 0.00 0.00; Rh 0.00 -1.90 -1.84; Rh -1.37 0.38 -2.23; Rh 1.37 0.38 -2.24; Rh 2.68 -1.84 -1.83; Rh -2.68 -1.84 -1.83; Rh 0.00 2.62 -2.67"}, "saddle of the descent by a hop": {"energy_over_the_terrace_site_eV": 0.28, "nearest_neighbours_A": "2 Rh at 2.57", "distance_beyond_the_edge's_row_A": 1.07, "height_over_the_edge's_row_A": 1.92, "most_displaced_atom_of_the_slab": "Rh, by 0.04 Å", "adatom's_Bader_charge_e": -0.19, "adatom's_Hirshfeld_moment_muB": 0.0, "change_in_the_work_function_eV": -0.03, "adatom's_rough_share_of_the_motion_along_the_path": 1.0, "atoms_around_the_adatom_A": "Au 0.00 0.00 0.00; Rh 1.37 0.67 -2.07; Rh -1.37 0.67 -2.07; Rh 0.00 2.87 -2.49; Rh 1.34 -1.37 -3.75; Rh -1.34 -1.37 -3.75"}, "saddle of the descent by exchange": {"energy_over_the_terrace_site_eV": 0.849, "nearest_neighbours_A": "1 Rh at 2.54, 1 Rh at 2.59, 1 Rh at 2.77, 1 Rh at 2.79", "distance_beyond_the_edge's_row_A": -0.47, "height_over_the_edge's_row_A": 1.48, "most_displaced_atom_of_the_slab": "Rh, by 1.47 Å, with its neighbours 1 Rh at 2.37, 1 Rh at 2.39, 1 Au at 2.54, 1 Rh at 2.71, 1 Rh at 2.74 Å", "adatom's_Bader_charge_e": -0.25, "adatom's_Hirshfeld_moment_muB": 0.0, "change_in_the_work_function_eV": 0.0, "adatom's_rough_share_of_the_motion_along_the_path": 0.3, "atoms_around_the_adatom_A": "Au 0.00 0.00 0.00; Rh -1.16 -1.94 -1.17; Rh 1.06 1.55 -1.79; Rh 2.33 -0.72 -1.32; Rh -1.66 1.46 -1.72; Rh -3.19 -0.69 -1.29; Rh 1.01 -0.51 -3.53; Rh -1.64 -0.54 -3.48"}, "site at the step's foot": {"energy_over_the_terrace_site_eV": -0.81, "nearest_neighbours_A": "2 Rh at 2.68, 2 Rh at 2.72, 1 Rh at 2.73", "distance_beyond_the_edge's_row_A": 2.36, "height_over_the_edge's_row_A": 0.12, "most_displaced_atom_of_the_slab": "Rh, by 0.06 Å", "adatom's_Bader_charge_e": -0.2, "adatom's_Hirshfeld_moment_muB": 0.0, "change_in_the_work_function_eV": 0.0, "atoms_around_the_adatom_A": "Au 0.00 0.00 0.00; Rh 1.38 0.25 -2.28; Rh -1.38 0.25 -2.28; Rh 1.35 2.30 -0.55; Rh -1.35 2.30 -0.55; Rh 0.00 -2.02 -1.85; Rh 0.00 2.52 -2.78; Rh -2.68 -2.00 -1.88; Rh 2.68 -2.00 -1.88"}, "saddle along the step's foot": {"energy_over_the_terrace_site_eV": -0.368, "nearest_neighbours_A": "1 Rh at 2.55, 1 Rh at 2.75, 1 Rh at 2.82, 1 Rh at 2.83", "distance_beyond_the_edge's_row_A": 2.78, "height_over_the_edge's_row_A": 0.11, "most_displaced_atom_of_the_slab": "Rh, by 0.14 Å", "adatom's_Bader_charge_e": -0.18, "adatom's_Hirshfeld_moment_muB": 0.0, "change_in_the_work_function_eV": -0.03, "adatom's_rough_share_of_the_motion_along_the_path": 0.98, "atoms_around_the_adatom_A": "Au 0.00 0.00 0.00; Rh 0.00 0.70 -2.45; Rh 0.00 2.67 -0.64; Rh 1.33 -1.59 -1.92; Rh -1.34 -1.58 -1.92; Rh 2.68 0.67 -2.33; Rh -2.69 0.67 -2.33; Rh 2.67 2.68 -0.65; Rh -2.68 2.68 -0.65; Rh 0.00 -3.88 -1.49"}}, "clean_surface": {"work_function_eV": {"PBEsol": 5.1, "r²SCAN+rVV10": 5.03, "RPBE": 4.79}, "largest_Hirshfeld_moment_of_an_atom_muB": {"PBEsol": 0.0, "r²SCAN+rVV10": 0.74, "RPBE": 0.0}}, "free_atom": {"moment_muB": {"PBEsol": 1.0, "r²SCAN+rVV10": 1.0, "RPBE": 1.0}}, "notes_on_the_results": {"doubts": ["The clean slab is magnetic in r²SCAN+rVV10 (up to 0.74 μB on an atom), but not in PBEsol and RPBE. That magnetism may be an error of the functional, which its values then carry."]}, "run_times": ["r²SCAN+rVV10 relaxation of a bulk metal in the DFT code (1 atoms): 9 s on 8 vCPUs (AMD EPYC).", "r²SCAN+rVV10 relaxation of a clean slab (80 atoms): 2,381 s on 16 vCPUs (AMD EPYC).", "PBEsol relaxation of a bulk metal in the DFT code (1 atoms): 8 s on 8 vCPUs (AMD EPYC).", "PBEsol relaxation of a clean slab, 2 runs (80 atoms): 177 to 420 s each on 16 vCPUs (AMD EPYC).", "search for sites and paths on the learned potential PET-MAD-S v1.6.0 (81 atoms): 403 s on 8 vCPUs (AMD EPYC).", "PBEsol single points that steer the search in the DFT code, 4 runs (81 atoms): 14 to 16 s each on one H100.", "search for sites and paths on the learned potential PET-MAD-S v1.6.0, corrected to the DFT points so far, 2 runs (81 atoms): 349 to 362 s each on 8 vCPUs (AMD EPYC).", "PBEsol points that settle a minimum, and its search for lower states, in the DFT code, 3 runs (81 atoms): 29 to 32 s each on one H100.", "PBEsol points that settle a saddle, and its search for lower states, in the DFT code, 4 runs (81 atoms): 33 to 38 s each on one H100.", "PBEsol single point of a clean slab, with the search for lower states, in the DFT code (80 atoms): 501 s on 16 vCPUs (AMD EPYC).", "PBEsol states of a free atom in the DFT code (1 atoms): 10 s on 8 vCPUs (AMD EPYC).", "PBEsol single points for the adatom's vibrations in the DFT code, 6 runs (81 atoms): 20 to 29 s each on one H100.", "r²SCAN+rVV10 single point of a clean slab, with the search for lower states, in the DFT code (80 atoms): 631 s on 16 vCPUs (AMD EPYC).", "r²SCAN+rVV10 states of a free atom in the DFT code (1 atoms): 21 s on 8 vCPUs (AMD EPYC).", "r²SCAN+rVV10 points that settle a minimum, and its search for lower states, in the DFT code, 3 runs (81 atoms): 42 to 67 s each on one H100.", "r²SCAN+rVV10 points that settle a saddle, and its search for lower states, in the DFT code, 4 runs (81 atoms): 48 to 106 s each on one H100.", "RPBE relaxation of a bulk metal in the DFT code (1 atoms): 8 s on 8 vCPUs (AMD EPYC).", "RPBE relaxation of a clean slab, 2 runs (80 atoms): 194 to 525 s each on 16 vCPUs (AMD EPYC).", "RPBE single point of a clean slab, with the search for lower states, in the DFT code (80 atoms): 476 s on 16 vCPUs (AMD EPYC).", "RPBE states of a free atom in the DFT code (1 atoms): 9 s on 8 vCPUs (AMD EPYC).", "RPBE points that settle a minimum, and its search for lower states, in the DFT code, 3 runs (81 atoms): 30 to 36 s each on one H100.", "RPBE points that settle a saddle, and its search for lower states, in the DFT code, 4 runs (81 atoms): 35 to 59 s each on one H100."]}